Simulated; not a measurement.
{"formula": "PbAs2O6", "space_group": "P-31m", "property": "refractive index and optical absorption", "method": {"name": "r²SCAN by independent particles, moved to HSE06's gap, without excitons, local fields, phonons or spin–orbit coupling", "program": "dft", "known_error": "In our tests on 54 crystals with direct gaps over 1.2 eV, it missed the refractive index measured below the gap by 3% on average, while Abbe numbers were about a quarter too high, and absorption near the edge was often only half the measured."}, "notes": ["If p, d or f levels of Pb form a band edge, spin–orbit coupling mixes them, which can shrink the spread between polarisations.", "The onsets share the error of HSE06's gap. In our tests on 56 compounds of Tl, Pb or Bi, HSE06 without spin–orbit coupling missed the measured gap by 0.5 eV on average, and was usually too wide.", "The remaining notes are on the crystal's structure and ground state.", "The gap in r²SCAN is typically 20 to 30% too narrow, by our tests.", "With spin–orbit coupling a gap in r²SCAN is usually too narrow, so it needn't be nearer the real one than the gap without."], "caution": "Some of these results are doubtful; see the notes after them.", "structure": {"cell": {"a": 4.889, "c": 5.528}, "sites": [["Pb", "1a", 0, 0, 0], ["As", "2d", "1/3", "2/3", 0.5], ["O", "6k", 0.3841, 0, 0.3127]], "relaxed_in": "r²SCAN", "starting_structure": "a calculated one from the Materials Project"}, "values": {"refractive_index_at_long_wavelengths": 2.0, "electronic_permittivity": 3.99, "refractive_index_at_589_nm": 2.04, "refractive_index_at_589_nm_by_polarisation": {"across c": 2.03, "along c": 2.06}, "birefringence_at_long_wavelengths": 0.025, "birefringence_at_589_nm": 0.031, "abbe_number": 31, "onset_of_direct_absorption_at_1_per_μm_eV": 4.28, "onset_above_band_gap_eV": 0.42, "onset_of_direct_absorption_at_10_per_μm_eV": 5.07, "direct_absorption_at_589_nm_per_μm": 0, "efficiency_of_an_ideal_solar_cell_0.5_μm_thick_by_direct_absorption_percent": 0.0}, "measured": ["Measured: refractive index 2.2 (at 589 nm).", "Measured: refractive index 2.2 (mean index, visible light).", "Measured: refractive index 2.2 (average index)."], "ground_state": {"method": "r²SCAN", "program": "dft", "energy_above_hull_meV_per_atom": 0, "magnetic_order": "none"}, "notes_on_the_results": {"notes": ["Every transition is moved up by 0.84 eV, which makes the least direct gap 4.24 eV, as in HSE06. The band gap in HSE06 is 3.86 eV, and without phonons nothing is absorbed between the two.", "The transition across r²SCAN's least direct gap, at A, is allowed: its Kane energy 2|p|²/m is 3.21 eV, as a mean over polarisations (0.00 across c and 9.6 along c).", "Some polarisation reaches 1 per μm at 4.24 eV, and at 4.95 eV all of them do, a spread of 0.71 eV. By axis, it is first reached at 4.95 eV across c and 4.24 eV along c.", "Up to 11 eV, the mean ε₂, smoothed, has peaks of 2.9 at 5.8 eV, 4.6 at 7.0 eV, 4.6 at 8.5 eV and 3.2 at 10.0 eV.", "Spin–orbit coupling, which is left out, narrows the least direct gap by 0.19 eV, and may move the onsets by as much."]}, "run_times": {"this_property": ["HSE06 single point with band energies (9 atoms, 4×4×4 k-mesh, bands at 1 k-point): 5 s on 16 vCPUs (AMD EPYC 9R45).", "r²SCAN single point with independent-particle optics, 2 runs (9 atoms, 180 k-points): 6 s (1 k-point for the optics, 15 empty bands) and 3.0 min (26 empty bands) on 4 vCPUs (AMD EPYC).", "Together these used 14 vCPU-minutes."]}}